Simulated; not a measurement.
{"formula": "AgZnGaS3", "space_group": "Cm", "property": "self-trapping of a carrier as a small polaron", "of": {"carrier": "hole"}, "method": {"name": "r²SCAN supercell at one k-point, searched from several distortions in PBEsol, with the carrier's self-interaction avoided by taking its energy from an orbital of the distorted, neutral cell and its forces from a run with a twentieth of it, and corrected for the cell's size", "program": "VASP 6.6.1, with our DFT code for the permittivities, and pydefect 0.10.1 for the correction", "known_error": "In 34 cases in oxides and halides, of which only three were free holes, it agreed with measurement on whether a carrier traps itself."}, "notes": ["A starting distortion around a single atom was calculated for S and Ag, and for no other element.", "Only a few of the crystal's bonds and sites were distorted, so a trap elsewhere isn't ruled out.", "The remaining notes are on the crystal's structure and ground state.", "r²SCAN puts Cu's and Ag's filled d levels too high, so such a compound's gap is typically 0.6 to 1.1 eV too narrow, and can close."], "values": {"trapping_energy_eV": 0.0}, "structure": {"cell": {"a": 12.933, "b": 3.798, "c": 5.666, "beta": 115.86}, "sites": [["Ag", "2a", 0, 0, 0], ["Zn", "2a", 0.3326, 0, 0.3155], ["Ga", "2a", 0.6638, 0, 0.6643], ["S", "2a", 0.1777, 0, 0.4378], ["S", "2a", 0.4986, 0, 0.6981], ["S", "2a", 0.8182, 0, 0.0662]], "relaxed_in": "r²SCAN", "starting_structure": "a calculated one, made by putting other elements into a structure from the Materials Project or the Crystallography Open Database and relaxing it with the learned potential PET-OMat"}, "ground_state": {"method": "r²SCAN", "program": "our DFT code", "energy_above_hull_meV_per_atom": 22, "magnetic_order": "none"}, "notes_on_the_results": {"notes": ["The supercell has 48 atoms, and its images lie 9.5 Å apart. In that cell, at one mean-value k-point, away from Γ, VASP relaxed six starting distortions with PBEsol, and then with r²SCAN the lowest that stayed localised and the likeliest that didn't. In r²SCAN, at that k-point, the undistorted cell's highest filled orbital is 55% on S and 40% on Ag, counting only what lies within spheres about the atoms.", "No self-trapped hole was found. Held on and around one Ag (one with 4 S neighbours), it costs 0.14 eV more than a free hole at the valence-band top, and is on the verge of spreading out. So the trapping energy is given as 0. A large polaron, wider than the cell, isn't ruled out."]}, "run_times": {"this_property": ["Our DFT code, r²SCAN single point (6 atoms, 64 k-points): 4 s on 4 vCPUs (AMD EPYC 9R45).", "Our DFT code, r²SCAN DFPT Γ-point phonons, permittivity and Born charges with their ground state (6 atoms, 200 k-points, 1,372-point k-mesh for the density and further k-points of its own for the field's response): 49 s on 16 vCPUs (AMD EPYC).", "pydefect, finite-size charge corrections, 6 runs: 2 s each on 4 vCPUs (AMD EPYC), summing to 12 s."]}}